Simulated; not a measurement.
{"formula": "CaZn2P2", "space_group": "P-3m1", "property": "refractive index and optical absorption", "method": {"name": "r²SCAN by independent particles, moved to HSE06's gap, without excitons, local fields, phonons or spin–orbit coupling", "program": "dft", "known_error": "In our tests on 54 crystals with direct gaps over 1.2 eV, it missed the refractive index measured below the gap by 3% on average, while Abbe numbers were about a quarter too high, and absorption near the edge was often only half the measured."}, "notes": ["The onsets share the error of HSE06's gap. In our tests on 150 semiconductors to which it gave 1 to 4 eV, HSE06 missed the measured gap by 0.3 eV on average, and was up to about 1 eV too narrow in ionic ones.", "The remaining notes are on the crystal's structure and ground state.", "The gap in r²SCAN is typically 20 to 30% too narrow, by our tests."], "caution": "Some of these results are doubtful; see the notes after them.", "structure": {"cell": {"a": 4.014, "c": 6.811}, "sites": [["Ca", "1a", 0, 0, 0], ["Zn", "2d", "1/3", "2/3", 0.3668], ["P", "2d", "1/3", "2/3", 0.7366]], "relaxed_in": "r²SCAN", "starting_structure": "a measured one from the Crystallography Open Database"}, "values": {"refractive_index_at_long_wavelengths": 3.02, "electronic_permittivity": 9.12, "refractive_index_at_589_nm": 3.38, "refractive_index_at_589_nm_by_polarisation": {"across c": 3.37, "along c": 3.39}, "birefringence_at_long_wavelengths": 0.002, "birefringence_at_589_nm": 0.015, "abbe_number": null, "onset_of_direct_absorption_at_1_per_μm_eV": 2.62, "onset_above_band_gap_eV": 1.1, "onset_of_direct_absorption_at_10_per_μm_eV": 3.12, "direct_absorption_at_589_nm_per_μm": 0.11, "efficiency_of_an_ideal_solar_cell_0.5_μm_thick_by_direct_absorption_percent": 7.6}, "ground_state": {"method": "r²SCAN", "program": "dft", "energy_above_hull_meV_per_atom": 0, "magnetic_order": "none"}, "notes_on_the_results": {"notes": ["Every transition is moved up by 0.51 eV, which makes the least direct gap 1.93 eV, as in HSE06. The band gap in HSE06 is 1.52 eV, and without phonons nothing is absorbed between the two.", "The transition across r²SCAN's least direct gap, at Γ, is forbidden or nearly so: its Kane energy 2|p|²/m is under 0.01 eV. The first transition at that point whose mean Kane energy is 1 eV or more lies 0.81 eV higher.", "Direct absorption that is under 1 per μm, but can still matter in a thick piece, begins at the least direct gap of 1.93 eV.", "Some polarisation reaches 1 per μm at 2.56 eV, and at 2.74 eV all of them do, a spread of 0.18 eV. By axis, it is first reached at 2.56 eV across c and 2.74 eV along c.", "Up to 9 eV, the mean ε₂, smoothed, has a peak of 21 at 4.4 eV.", "Light of 589 nm lies above the direct gap, so the index there is the real part of a complex one, which we haven't tested and which can change fast with the wavelength. The mean index rises by 0.3508 from 656 to 486 nm, for an Abbe number of 6.8, which doesn't count, since the crystal absorbs at or near those wavelengths.", "Sunlight (AM1.5G) offers 28.3 mA/cm² above the band gap of 1.52 eV, of which a film 500 nm thick on a mirror, with no reflection at its front, absorbs 7.0. With only the radiative loss of a perfect absorber with that gap, a film's efficiency would be 7.6%. That counts only direct absorption. With so indirect a gap a real film also absorbs with a phonon's help, as silicon does, and could be far more efficient."]}, "run_times": {"this_property": ["HSE06 single point with band energies (5 atoms, 196 k-points, bands at 2 k-points): 21 s on 16 vCPUs (Intel Xeon).", "r²SCAN single point with independent-particle optics, 2 runs (5 atoms, 196 k-points): 7 s (1 k-point for the optics, 13 empty bands) and 2.2 min (25 empty bands) on 4 vCPUs (Intel Xeon).", "Together these used 15 vCPU-minutes."]}}